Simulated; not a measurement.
{"property": "XPS core-level shifts at a defect", "host": "zinc-blende GaAs", "formula": "GaAs", "space_group": "F-43m", "defect": "Ca on a site of Ga", "symbol": "Ca_Ga(-1)", "charge": -1, "series": ["Core-level shifts of the host's atoms around a guest on a site of Ga in zinc-blende GaAs"], "method": "Every value is calculated by DFT, and not measured, in the plane-wave PAW program VASP 6.6.1. The cell has 216 sites, on a lattice from r²SCAN in our DFT code, with one mean-value k-point, a cutoff of 410 eV, a finer grid for the density than usual and the PAW files As_GW, Ca_sv and Ga_GW. The Ga that gets a hole has Ga_d_GW instead, whose d shell is in the valence, both with the hole and without, but not in the relaxation or the table of atoms. The start is the lowest state of this charge in an earlier search of many sites, shapes and spins, in r²SCAN and HSE06. Its relaxation is in the meta-GGA r²SCAN, as a closed shell. That state's bonds, charges and core levels are used to choose at most three atoms, within 5.5 Å of the defect. On that structure, r²SCAN, the screened hybrid HSE06 and the GGA PBEsol give each one's binding energy as the difference of two total energies (ΔSCF), without and with a whole core hole. Its electron leaves the cell, the valence electrons relax, and the atoms and the other core electrons are held. The hole has no spin, and there is no spin–orbit coupling. Such an energy holds a constant of the PAW file, so only its shift is given, from a reference in the same supercell. Our own code aligns each cell with the perfect one by its far atoms' core levels, and takes out the potential of a charged defect's images, as Kumagai and Oba's point charges (Phys. Rev. B 89, 195205) in the crystal's calculated static permittivity. Bader charges are from critic2, with the smooth valence density summed in the whole density's basins, so they can differ from all-electron ones. The warm-ups start from neutral atoms' density, which in a charged cell draws a harmless warning from VASP's mixer (BRMIX).", "definitions": "A positive shift is to a higher binding energy. It's that between two peaks of one sample, with one Fermi level, in the limit of few defects. A defect that moves the Fermi level also moves all the peaks together, which isn't counted. A charged defect's own potential is counted, with no screening by free carriers or by a nearby defect of the other sign. The initial-state part is from the Kohn–Sham core level in the ground state, and the screening part is the rest, which is negative where the electrons screen the hole better than at the reference. The final state is the one that an SCF with a closed shell reached, and there are no satellites, widths or intensities. Few atoms lie beside a dilute defect, so a shift doesn't show that its peak could be seen. A small v is a vacancy.", "lab_check": "This method missed its lab check, whose mark was a mean miss of 25%. On 36 shifts of a host's atom with one or two known bonds changed, r²SCAN's mean miss was 0.63 eV, or 56% of the measured shifts' mean size (59% in HSE06 and 52% in PBEsol). Of the 34 that were measured at 0.3 eV or more, it gave 33 the right sign and 1 almost no shift, but it gave the smaller shift of Si–H in silicon the wrong sign. All are lines of O, C, Si, Ge or As, so no metal's line was checked, and none was measured at a lone defect in a bulk crystal. They are of the same bond at a surface, at an interface or in a film, where its strain, screening and charge differ. Our shift was too large in 13 of the 14 where our defect was charged (mostly O–H), and too small in 15 of the 22 where it was neutral. On 6 shifts between two forms of a guest, mostly in heavily doped or implanted samples, r²SCAN's mean miss was 2.55 eV (89%), with every sign right. Most of that miss is from two shifts in SiO₂ between forms of opposite charge, which it made about 2.5 times too large.", "known_error": "In our tests in r²SCAN, a cell about twice as large moved 35 shifts at 16 charged defects by a mean 0.02 eV (1.5% of their mean size) and at most 0.08, and 12 shifts at 6 neutral ones by a mean 0.04 eV (6%) and at most 0.15, at a deep defect in silicon. A cutoff of 600 eV with harder PAW files for the light elements moved 20 shifts by a mean 0.01 eV (0.7%). Like atoms' core levels in the perfect cells differ by up to 0.04 eV, and mostly by under 0.01, so a shift of under 0.1 eV means little. Searching 47 defects again, with three times the random moves, found a state that was over 0.1 eV lower at 5 of their 154 stable charges (3%), all in oxides.", "notes": ["Ca's own line isn't given, as this defect is the reference for Ca's other forms in this crystal.", "With one k-point, atoms that should be alike beside a deep defect in silicon can differ in their places and shifts, and the most shifted of them is the one given. This host's narrow gap probably gives it the same error.", "This PAW file for As freezes the shallow 3d shell that holds the hole, which can put its shifts off, above all beside O or F. "], "lines": [{"line": "As 3d", "atom": "As2", "which": "the As whose bonds the defect changes most, or one of several such, which is on or near a site of its own, 2.7 Å from the nearest part of the defect", "neighbours_in_r²SCAN": "3 Ga at 2.40 Å and 1 Ca at 2.73 Å", "Bader_charge_in_r²SCAN_e": -0.91, "against": "the line of As in the perfect crystal", "shift_eV": {"r²SCAN": -0.87, "HSE06": -0.88, "PBEsol": -0.8}, "agreement_between_methods": "The three methods agree on the sign. They span 0.08 eV, or 9% of their mean size.", "parts_in_r²SCAN_eV": {"initial_state": -0.98, "screening": 0.11}, "alignment_and_images_included_in_r²SCAN_eV": -0.16, "reference_sites_in_r²SCAN": [{"neighbours": "4 Ga at 2.45 Å", "Bader_charge_e": -0.67}]}, {"line": "Ga 2p", "atom": "Ga13", "which": "of the Ga at and around the defect, the one with the largest initial-state shift, which is on or near a site of its own, 4.1 Å from the nearest part of the defect", "neighbours_in_r²SCAN": "4 As at 2.40 to 2.47 Å", "Bader_charge_in_r²SCAN_e": 0.67, "against": "the line of Ga in the perfect crystal", "shift_eV": {"r²SCAN": -0.26, "HSE06": -0.27, "PBEsol": -0.25}, "agreement_between_methods": "The three methods agree on the sign. They span 0.02 eV, or 8% of their mean size.", "parts_in_r²SCAN_eV": {"initial_state": -0.26, "screening": 0.0}, "alignment_and_images_included_in_r²SCAN_eV": -0.15, "reference_sites_in_r²SCAN": [{"neighbours": "4 As at 2.45 Å", "Bader_charge_e": 0.67}]}], "structure_in_r²SCAN": {"shape": "One Ca lies on a 4-fold site of Ga, with 4 As at 2.73 to 2.74 Å.", "largest_force_eV_per_Å": 0.02, "triplet_above_the_closed_shell_at_this_structure_and_k_point_eV": 1.52, "nearest_and_most_shifted_atoms": {"columns": "atom, x, y and z (Å from the defect's middle), Bader charge (e), and initial-state shift (eV; As 3d and Ga 2p) from its own site in the perfect crystal, or for one of the defect's own atoms from its reference. The initial-state shifts of Ga are rough here, with the d shell frozen, which has moved them by up to 0.6 eV, or more than their size", "rows": ["Ca1 0.000 0.000 0.000 +1.39 –", "As2 -1.588 -1.568 1.566 -0.91 -0.98", "As3 1.571 1.591 1.562 -0.91 -0.97", "As4 1.570 -1.564 -1.593 -0.91 -0.97", "As5 -1.574 1.580 -1.583 -0.91 -0.97", "Ga6 -0.039 -2.867 2.866 +0.67 -0.29", "Ga7 2.872 0.045 2.864 +0.67 -0.29", "Ga8 2.872 -2.867 -0.048 +0.67 -0.29", "Ga9 -2.885 -0.019 2.867 +0.67 -0.30", "Ga10 -2.886 -2.868 0.019 +0.67 -0.30", "Ga11 0.027 2.892 2.865 +0.67 -0.30", "Ga12 0.026 -2.868 -2.892 +0.67 -0.30", "Ga13 2.874 2.891 0.018 +0.67 -0.30", "Ga14 2.873 -0.021 -2.893 +0.67 -0.30", "Ga15 -2.881 2.887 -0.046 +0.67 -0.29", "Ga16 -2.880 0.044 -2.889 +0.67 -0.29"]}, "primitive_cell_Å": ["2.8340 -2.8341 0.0000", "-2.8340 0.0000 -2.8340", "2.8340 2.8341 0.0000"], "supercell_matrix": [[3, 6, 3], [3, 0, 3], [3, 0, -3]], "nearest_image_Å": 17}, "run_times": ["r²SCAN relaxation in VASP, with core levels and a triplet's single point (216 atoms): 1,011 s on 16 vCPUs (AMD EPYC).", "r²SCAN relaxation of the perfect cell in VASP, with core levels (216 atoms): 655 s on 16 vCPUs (AMD EPYC).", "r²SCAN single point in VASP, and its Bader charges in critic2, 2 runs (216 atoms): 976 to 995 s each on 16 vCPUs (AMD EPYC, Intel Xeon).", "r²SCAN single points without a core hole and with each, in VASP, from a semilocal warm-up, 4 runs (216 atoms): 730 to 1,392 s each on 16 vCPUs (AMD EPYC).", "HSE06 single point without a core hole, in VASP, from a semilocal warm-up, 4 runs (216 atoms): 1,531 to 2,547 s each on 16 vCPUs (AMD EPYC).", "HSE06 single point with a core hole, in VASP, from a semilocal warm-up, 4 runs (216 atoms): 1,613 to 2,929 s each on 16 vCPUs (AMD EPYC, Intel Xeon).", "PBEsol single points without a core hole and with each, in VASP, from a semilocal warm-up, 4 runs (216 atoms): 388 to 643 s each on 16 vCPUs (AMD EPYC).", "PBEsol single point without a core hole, in VASP, from a semilocal warm-up (216 atoms): 140 s on 16 vCPUs (Intel Xeon)."]}